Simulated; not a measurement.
{"formula": "C10H8Cl2CoN2", "space_group": "P-1", "property": "electric field gradients and quadrupole couplings", "method": {"name": "r²SCAN+rVV10", "program": "dft", "known_error": "In our tests on 74 crystals, none a known magnet or with a U, 83 quadrupole couplings lay typically 10% from the measured ones, but small ones can be far off, and in four salts with nearly degenerate d orbitals Fe's Mössbauer splittings were mostly 1.6 to 3 times too large."}, "notes": ["The gradients are for atoms at rest. Vzz is the tensor's principal value of largest size. A coupling is the size of eQVzz/h, for the isotope's tabulated quadrupole moment Q (Stone, IAEA, INDC(NDS)-0833, 2021). A site's number counts its element's sites in the structure's order.", "The gradients are those of the magnetic state, whose order, uneven filling of the orbitals or slight distortion can give a site a gradient or an asymmetry that the structure's symmetry forbids. Where it makes a site's atoms differ, the largest is given. An NQR line leaves out the hyperfine field of that order, which would split it.", "Our tests had no ²H, and no ¹⁴N in a molecule. Where water or a CH₃, NH₃ or NH₄ group turns, a measured coupling is an average, and can be far smaller.", "The remaining notes are on the crystal's structure and ground state.", "Without a U, the gap in r²SCAN+rVV10 of a compound with moments on an open d shell can be several times too narrow.", "r²SCAN+rVV10 can choose the wrong magnetic order, or give one to a crystal that really has none."], "caution": "Some of these results are doubtful; see the notes after them.", "structure": {"cell": {"a": 8.054, "b": 8.183, "c": 8.552, "alpha": 108.76, "beta": 107.41, "gamma": 91.36}, "sites": [["N", "2i", 0.1701, 0.4383, 0.1877], ["N", "2i", 0.2462, 0.2851, 0.9057], ["H", "2i", 0.1029, 0.4128, 0.3927], ["H", "2i", 0.1192, 0.7331, 0.5426], ["H", "2i", 0.1899, 0.9347, 0.3961], ["H", "2i", 0.2557, 0.812, 0.1223], ["H", "2i", 0.2834, 0.0555, 0.7379], ["H", "2i", 0.3254, 0.6897, 0.9001], ["H", "2i", 0.3854, 0.1978, 0.5577], ["H", "2i", 0.409, 0.5233, 0.6464], ["Co", "2i", 0.1719, 0.1757, 0.0639], ["C", "2i", 0.1361, 0.5061, 0.3376], ["C", "2i", 0.1437, 0.6836, 0.419], ["C", "2i", 0.1848, 0.7951, 0.3392], ["C", "2i", 0.2131, 0.5464, 0.1115], ["C", "2i", 0.2196, 0.726, 0.1834], ["C", "2i", 0.2574, 0.4601, 0.9529], ["C", "2i", 0.291, 0.195, 0.7669], ["C", "2i", 0.3142, 0.5491, 0.8602], ["C", "2i", 0.3481, 0.2745, 0.6682], ["C", "2i", 0.3602, 0.4547, 0.7165], ["Cl", "2i", 0.0532, 0.9026, 0.8323], ["Cl", "2i", 0.4305, 0.1426, 0.2423]], "relaxed_in": "r²SCAN+rVV10", "starting_structure": "a measured one from the Crystallography Open Database"}, "values": {"sites": {"N1": {"Vzz_1e21_V_per_m2": -6.59, "asymmetry": 0.09, "isotope": "14N", "quadrupole_coupling_size_MHz": 3.26, "highest_NQR_line_MHz": 2.52}, "N2": {"Vzz_1e21_V_per_m2": -6.45, "asymmetry": 0.09, "isotope": "14N", "quadrupole_coupling_size_MHz": 3.19, "highest_NQR_line_MHz": 2.46}, "H1": {"Vzz_1e21_V_per_m2": 2.81, "asymmetry": 0.07, "isotope": "2H", "quadrupole_coupling_size_MHz": 0.194, "highest_NQR_line_MHz": 0.149}, "H2": {"Vzz_1e21_V_per_m2": 2.8, "asymmetry": 0.07, "isotope": "2H", "quadrupole_coupling_size_MHz": 0.193, "highest_NQR_line_MHz": 0.148}, "H3": {"Vzz_1e21_V_per_m2": 2.86, "asymmetry": 0.04, "isotope": "2H", "quadrupole_coupling_size_MHz": 0.198, "highest_NQR_line_MHz": 0.15}, "H4": {"Vzz_1e21_V_per_m2": 2.8, "asymmetry": 0.07, "isotope": "2H", "quadrupole_coupling_size_MHz": 0.194, "highest_NQR_line_MHz": 0.149}, "H5": {"Vzz_1e21_V_per_m2": 2.77, "asymmetry": 0.08, "isotope": "2H", "quadrupole_coupling_size_MHz": 0.192, "highest_NQR_line_MHz": 0.148}, "H6": {"Vzz_1e21_V_per_m2": 2.82, "asymmetry": 0.07, "isotope": "2H", "quadrupole_coupling_size_MHz": 0.195, "highest_NQR_line_MHz": 0.149}, "H7": {"Vzz_1e21_V_per_m2": 2.76, "asymmetry": 0.06, "isotope": "2H", "quadrupole_coupling_size_MHz": 0.191, "highest_NQR_line_MHz": 0.146}, "H8": {"Vzz_1e21_V_per_m2": 2.78, "asymmetry": 0.03, "isotope": "2H", "quadrupole_coupling_size_MHz": 0.192, "highest_NQR_line_MHz": 0.145}, "Co": {"Vzz_1e21_V_per_m2": 9.38, "asymmetry": 0.73, "isotope": "59Co", "quadrupole_coupling_size_MHz": 95.3, "highest_NQR_line_MHz": 19.3}, "C1": {"Vzz_1e21_V_per_m2": 2.99, "asymmetry": 0.85}, "C2": {"Vzz_1e21_V_per_m2": 3.17, "asymmetry": 0.06}, "C3": {"Vzz_1e21_V_per_m2": 3.96, "asymmetry": 0.02}, "C4": {"Vzz_1e21_V_per_m2": 2.29, "asymmetry": 0.95}, "C5": {"Vzz_1e21_V_per_m2": 3.2, "asymmetry": 0.21}, "C6": {"Vzz_1e21_V_per_m2": 2.31, "asymmetry": 0.94}, "C7": {"Vzz_1e21_V_per_m2": 3.22, "asymmetry": 0.88}, "C8": {"Vzz_1e21_V_per_m2": 3.14, "asymmetry": 0.2}, "C9": {"Vzz_1e21_V_per_m2": 3.3, "asymmetry": 0.07}, "C10": {"Vzz_1e21_V_per_m2": 4.04, "asymmetry": 0.05}, "Cl1": {"Vzz_1e21_V_per_m2": -5.04, "asymmetry": 0.85, "Vzz_axis": "at 89° to its shortest bond (to Co)", "isotope": "35Cl", "quadrupole_coupling_size_MHz": 9.95, "highest_NQR_line_MHz": 5.55}, "Cl2": {"Vzz_1e21_V_per_m2": 8.84, "asymmetry": 0.48, "Vzz_axis": "towards a neighbouring Co", "isotope": "35Cl", "quadrupole_coupling_size_MHz": 17.5, "highest_NQR_line_MHz": 9.05}}}, "ground_state": {"method": "r²SCAN+rVV10", "program": "dft", "energy_above_hull_meV_per_atom": 216, "magnetic_order": "ferromagnetic", "kind_of_order_is_decided_in_this_method": false}, "notes_on_the_results": {"notes": ["By Löwdin's projections, Cl1's p orbital along the axis of Vzz holds 1.94 electrons, and the two across it 1.85 each on average; Cl2's p orbital along the axis of Vzz holds 1.79 electrons, and the two across it 1.93 each on average. These counts move charge from anions to cations, so they compare only between sites with like neighbours, and to about 0.03 electron. In our tests an imbalance of under 0.2 electron followed the gradient poorly.", "Where the asymmetry is near 1, Vzz's sign and axis say little.", "The remaining notes are on the crystal's structure and ground state.", "The magnetic order is undecided, since the lowest states are too close to rank with confidence.", "The gap depends on the order: in r²SCAN+rVV10 and on the same k-points, another state, with opposed spins and no net moment, has a gap that is 0.05 eV wider."]}, "run_times": {"this_property": ["r²SCAN+rVV10 single point with electric field gradients (46 atoms, 120 k-points, spin-polarised): 2.3 min on 16 vCPUs (AMD EPYC).", "r²SCAN+rVV10 single point (46 atoms, 120 k-points, spin-polarised): 3.0 min on 16 vCPUs (AMD EPYC).", "Together these used 85 vCPU-minutes."]}}